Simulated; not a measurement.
{"formula": "ScIn(BO3)2", "space_group": "R-3", "property": "point defect", "of": {"defect": "N on O's site"}, "method": {"name": "DD-RSH-CAM supercell at one k-point, with the atoms held where r²SCAN left them after a search in PBEsol, and corrected for its size", "program": "VASP 6.6.1, with our DFT code for the band gap and the permittivities, and pydefect 0.10.1 for the correction", "known_error": "Four deep acceptors' levels were 0.4 to 1.2 eV deeper than measured."}, "notes": ["Charges from +1 to −1 were calculated, in a supercell of 80 atoms whose images lie 9.6 Å apart. There, at one mean-value k-point, away from Γ, VASP relaxed eight defect structures with PBEsol, and then, with r²SCAN, the best at each charge that the defect held. A relaxation stops, often at its first step in the second functional, once it is predicted to gain under 4 meV more in the first or 8 meV in the second, and that gain is counted. One that runs out of steps may have up to 50 meV left. The size correction (after Kumagai and Oba) uses a static permittivity of 10.4 to 10.9 by axis.", "Only the nearest neighbours are listed, so longer bonds may be left out.", "In our tests on nine oxides of Zn, Cd or main-group metals, DD-RSH-CAM's gap was always wider than the measured one, by 0.7 eV on average. So this gap may be too wide, and levels may lie nearer one edge or both than is given.", "The remaining notes are on the crystal's structure and ground state.", "The gap in r²SCAN is typically 20 to 30% too narrow, by our tests."], "caution": "Some of these results are doubtful; see the notes after them.", "structure": {"cell": {"a": 4.804, "c": 15.387}, "sites": [["Sc", "3a", 0, 0, 0], ["In", "3b", 0, 0, 0.5], ["B", "6c", 0, 0, 0.2503], ["O", "18f", 0.0084, 0.2907, 0.7493]], "relaxed_in": "r²SCAN", "starting_structure": "a calculated one, made by putting other elements into a structure from the Materials Project or the Crystallography Open Database and relaxing it with the learned potential PET-OMat"}, "values": {"host_band_gap_eV": 7.65, "stable_charges": null, "transition_levels": [{"charges": "+1/0", "above_valence_band_eV": null, "below_conduction_band_eV": null}, {"charges": "0/-1", "above_valence_band_eV": 4.24, "below_conduction_band_eV": 3.4}]}, "ground_state": {"method": "r²SCAN", "program": "our DFT code", "energy_above_hull_meV_per_atom": 0, "magnetic_order": "none"}, "notes_on_the_results": {"notes": ["VASP then ran DD-RSH-CAM on three of the defect's structures and on the perfect cell, with the atoms held. Those are the states that were stable in r²SCAN or might become so, and the hybrid hasn't tested any other charge. The valence-band top is the perfect cell's highest level, moved by r²SCAN's step from its k-point to the true top, and the gap of 7.6 eV is DD-RSH-CAM's by our DFT code. DD-RSH-CAM's share of exact exchange falls from 100% at short range to 28% at long range, which is the inverse of the crystal's electronic permittivity, and is half way between at 0.3 Å.", "The study in r²SCAN has these doubts. At a charge of +1, but for the move of the valence-band top to HSE06's, holes are bound hardly more deeply than in the perfect crystal, if at all, and may lie on the host. So that charge isn't counted. Whether a charge more positive than 0 is stable isn't known, since that turns on an energy that this method can't give. The hybrid ran only on its structures, so a level beside a charge of +1 isn't settled here either.", "As the Fermi level rises through the gap, the defect's charge seems to go from +1 to 0, then −1. (+1/0) isn't settled, and came out 0.81 eV above the valence-band top and 6.84 eV below the conduction-band bottom. (0/−1) lies 4.24 eV above the valence-band top and 3.40 eV below the conduction-band bottom.", "Counting from the valence-band top, the study from r²SCAN's energies, in HSE06's gap of 6.0 eV, has (+1/0) at 0.35 eV; (0/−1) at 2.81 eV. That puts (+1/0) 5.63 eV and (0/−1) 3.17 eV below HSE06's conduction-band bottom. Not all of that study's levels are settled.", "At a charge of −1, it has 1 B at 1.39 Å, 1 Sc at 2.03 Å and 1 In at 2.09 Å, where O had 1 B at 1.38 Å, 1 Sc at 2.12 Å and 1 In at 2.18 Å. At a charge of 0, with one unpaired electron and 80% of the atoms' spin on one N, it has 1 B at 1.44 Å, 1 In at 2.17 Å and 1 Sc at 2.20 Å, where O had 1 B at 1.38 Å, 1 Sc at 2.12 Å and 1 In at 2.18 Å. At a charge of +1, it has 1 B at 1.44 Å, 1 In at 2.23 Å and 1 Sc at 2.29 Å, where O had 1 B at 1.38 Å, 1 Sc at 2.12 Å and 1 In at 2.18 Å.", "At a charge of +1, DD-RSH-CAM leaves a force of 2.3 eV/Å, net of any in the perfect cell, on an atom, so that state might gain up to some tenths of an eV by relaxing."]}, "run_times": {"this_property": ["Our DFT code, r²SCAN DFPT permittivity and Born charges with their ground state (10 atoms, 100 k-points, further k-points of its own for the field's response): 7 s on 16 vCPUs (AMD EPYC).", "Our DFT code, RPA@r²SCAN dielectric matrix at one q-point with its ground state (10 atoms, 4 k-points, 920 empty bands, 150 eV screening cutoff): 7 s on 16 vCPUs (Intel Xeon).", "Our DFT code, DD-RSH-CAM single point (10 atoms, 4×4×4 k-mesh): 10 s on 16 vCPUs (AMD EPYC).", "Our DFT code, DD-RSH-CAM's screened stand-in single point with band energies (10 atoms, 4×4×4 k-mesh, bands at 1 k-point): 25 s on 16 vCPUs (Intel Xeon).", "Our DFT code, r²SCAN single point (10 atoms, 100 k-points): 7 s on 4 vCPUs (Intel Xeon Platinum 8488C).", "Our DFT code, HSE06 single point with band energies (10 atoms, 4×4×4 k-mesh, bands at 1 k-point): 16 s on 16 vCPUs (AMD EPYC).", "Our DFT code, r²SCAN single point with band energies (10 atoms, 196 k-points, bands at 4 k-points): 6 s on 4 vCPUs (Intel Xeon).", "Our DFT code, r²SCAN DFPT Γ-point phonons, permittivity and Born charges with their ground state (10 atoms, 100 k-points, further k-points of its own for the field's response): 15 s on 16 vCPUs (AMD EPYC).", "pydefect, finite-size charge corrections, 9 runs: 2 to 3 s each on 4 vCPUs (AMD EPYC), summing to 22 s.", "Its runs, timed or not, include those on the perfect crystal, and the semilocal search for the defect's structures."]}}